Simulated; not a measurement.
{"formula": "RbSiH", "space_group": "P2_1/m", "property": "band gap", "method": {"name": "HSE06, without phonons or spin–orbit coupling, but for the values that name the coupling", "program": "dft", "known_error": "In our tests on 150 semiconductors to which it gave 1 to 4 eV, HSE06 missed the measured gap by 0.3 eV on average, and was up to about 1 eV too narrow in ionic ones."}, "notes": ["HSE06's band edges were sought on its k-mesh, at points where the ground state's bands lie at or near their edges, and where its own levels pointed to a narrower gap. So a place that symmetry doesn't fix is usually taken from those bands, and is only rough.", "Coordinates of k are in the reciprocal axes of the conventional cell."], "structure": {"cell": {"a": 5.298, "b": 3.993, "c": 7.13, "beta": 110.05}, "sites": [["Rb", "2e", 0.1689, 0.25, 0.3066], ["Si", "2e", 0.422, 0.25, 0.8922], ["H", "2e", 0.1409, 0.25, 0.9112]], "relaxed_in": "r²SCAN+rVV10", "starting_structure": "a calculated one from the Alexandria database"}, "values": {"band_gap_eV": 1.32, "gap_type": "indirect", "valence_top_at": "near k = (0.42, 0.01, 0.2)", "conduction_bottom_at": "near k = (0.21, 0, 0.3)", "least_direct_gap_eV": 1.43, "least_direct_gap_at": "near k = (0.29, 0, 0.28)", "band_gap_with_spin_orbit_eV": 1.32}, "ground_state": {"method": "r²SCAN+rVV10", "program": "dft", "energy_above_hull_meV_per_atom": 41, "band_gap_eV": 1.02, "magnetic_order": "none"}, "notes_on_the_results": {"notes": ["At their nearest, the two edges' k-points lie 0.24 Å⁻¹ apart.", "Spin–orbit coupling doesn't change the gap in r²SCAN on this structure, and so is taken not to change HSE06's."]}, "run_times": {"this_property": ["HSE06 single point with band energies (6 atoms, 120 k-points, bands at 6 k-points): 11 s on 16 vCPUs (Intel Xeon).", "r²SCAN single point, 2 runs (6 atoms): 4 s (72 k-points) and 13 s (270 k-points) on 4 vCPUs (Intel Xeon).", "r²SCAN single point with band energies, 3 runs (6 atoms, 72 k-points): from 10 s (bands at 47 k-points) to 15 s (bands at 147 k-points) on 4 vCPUs (Intel Xeon), summing to 38 s.", "r²SCAN+SOC single point with band energies (6 atoms, 72 k-points, with a search for the band edges over many further k-points): 9 s on 16 vCPUs (Intel Xeon).", "Together these used 9.0 vCPU-minutes.", "Of these, the runs added for a study of the band edges with spin–orbit coupling (methods run: r²SCAN, r²SCAN+SOC) used 6.1 vCPU-minutes.", "A calculation may also rest on runs that weren't added for it."]}}